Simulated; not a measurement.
{"formula": "Mn3NiPd12", "space_group": "P4/mmm", "property": "electric field gradients and quadrupole couplings", "method": {"name": "r²SCAN", "program": "our DFT code", "known_error": "In our tests on 74 crystals, none a known magnet or with a U, 83 quadrupole couplings lay typically 10% from the measured ones, but small ones can be far off, and in four salts with nearly degenerate d orbitals Fe's Mössbauer splittings were mostly 1.6 to 3 times too large."}, "notes": ["The gradients are for atoms at rest. Vzz is the tensor's principal value of largest size. A coupling is the size of eQVzz/h, for the isotope's tabulated quadrupole moment Q (Stone, IAEA, INDC(NDS)-0833, 2021). A site's number counts its element's sites in the structure's order.", "The gradient at Ni is less sure than the known error says. In our repeats of gradients over 0.3 × 10²¹ V/m² that passed our other checks, our DFT code's and VASP's sizes differed by over a quarter at 17 of 48 sites of Ni and 12 of 44 of Ir, against 4% of all others.", "The gradients are those of the magnetic state, whose order, uneven filling of the orbitals or slight distortion can give a site a gradient or an asymmetry that the structure's symmetry forbids. Where it makes a site's atoms differ, the largest is given. An NQR line leaves out the hyperfine field of that order, which would split it.", "The remaining notes are on the crystal's structure and ground state.", "r²SCAN can give a metal moments that are too large, or that the real one lacks, and can choose the wrong order."], "caution": "Some of these results are doubtful; see the notes after them.", "structure": {"cell": {"a": 3.88, "c": 15.569}, "sites": [["Mn", "1a", 0, 0, 0], ["Mn", "2g", 0, 0, 0.252], ["Ni", "1b", 0, 0, 0.5], ["Pd", "1c", 0.5, 0.5, 0], ["Pd", "1d", 0.5, 0.5, 0.5], ["Pd", "2h", 0.5, 0.5, 0.2529], ["Pd", "4i", 0, 0.5, 0.1264], ["Pd", "4i", 0, 0.5, 0.3793]], "relaxed_in": "r²SCAN", "starting_structure": "a calculated one from the Alexandria database"}, "values": {"sites": {"Mn1": {"Vzz_1e21_V_per_m2": 0.04, "asymmetry": 0.0, "Vzz_axis": "along c", "isotope": "55Mn", "quadrupole_coupling_size_MHz": 0.343, "highest_NQR_line_MHz": 0.103}, "Mn2": {"Vzz_1e21_V_per_m2": -0.06, "asymmetry": 0.0, "Vzz_axis": "along c", "isotope": "55Mn", "quadrupole_coupling_size_MHz": 0.481, "highest_NQR_line_MHz": 0.144}, "Ni": {"Vzz_1e21_V_per_m2": 4.38, "asymmetry": 0.0, "isotope": "61Ni", "quadrupole_coupling_size_MHz": 17.2, "highest_NQR_line_MHz": 8.58}, "Pd1": {"Vzz_1e21_V_per_m2": -2.75, "asymmetry": 0.0, "isotope": "105Pd", "quadrupole_coupling_size_MHz": 43.8, "highest_NQR_line_MHz": 13.1}, "Pd2": {"Vzz_1e21_V_per_m2": -0.51, "asymmetry": 0.0, "isotope": "105Pd", "quadrupole_coupling_size_MHz": 8.11, "highest_NQR_line_MHz": 2.43}, "Pd3": {"Vzz_1e21_V_per_m2": -2.65, "asymmetry": 0.0, "isotope": "105Pd", "quadrupole_coupling_size_MHz": 42.3, "highest_NQR_line_MHz": 12.7}, "Pd4": {"Vzz_1e21_V_per_m2": -2.44, "asymmetry": 0.04, "isotope": "105Pd", "quadrupole_coupling_size_MHz": 38.9, "highest_NQR_line_MHz": 11.7}, "Pd5": {"Vzz_1e21_V_per_m2": -1.55, "asymmetry": 0.03, "isotope": "105Pd", "quadrupole_coupling_size_MHz": 24.7, "highest_NQR_line_MHz": 7.42}}}, "ground_state": {"method": "r²SCAN", "program": "our DFT code", "energy_above_hull_meV_per_atom": 20, "magnetic_order": "ferromagnetic"}, "notes_on_the_results": {"notes": ["At Mn1, a coarser mesh of k-points changes the gradient by 44%.", "At Mn2, a coarser mesh of k-points changes the gradient by 38%.", "By Löwdin's projections, Mn1's d orbitals hold 5.43 electrons, and dxy + dx²−y² − (dxz + dyz)/2 − dz² is 0.00, with z along the axis of Vzz; Mn2's d orbitals hold 5.43 electrons, and dxy + dx²−y² − (dxz + dyz)/2 − dz² is 0.00, with z along the axis of Vzz. These counts move charge from anions to cations, so they compare only between sites with like neighbours, and to about 0.03 electron. A positive imbalance makes Vzz more positive, but uneven p orbitals, which aren't counted, often outweigh it.", "The gradient at Pd1, Pd2, Pd3, Pd4 and Pd5 is what is left of large parts that cancel. In our repeats of gradients over 0.3 × 10²¹ V/m² that passed our other checks, our DFT code's and VASP's sizes differed by over a quarter at 3 of 36 sites of Pd and 12 of 55 of Pt.", "At Ni, Pd1, Pd2, Pd3, Pd4 and Pd5, a coarser mesh of k-points may change the gradient by up to a quarter, or by 0.04 × 10²¹ V/m² where it is small."]}, "run_times": {"this_property": ["Our DFT code, r²SCAN single point with electric field gradients, 2 runs (16 atoms, spin-polarised): 63 s (392 k-points) and 64 s (768 k-points) on 16 vCPUs (AMD EPYC).", "Our DFT code, r²SCAN single point (16 atoms, 864 k-points, spin-polarised): 1.8 min on 16 vCPUs (AMD EPYC).", "Together these used 63 vCPU-minutes."]}}